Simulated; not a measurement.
{"formula": "La2RuAl3", "space_group": "R-3m", "property": "electric field gradients and quadrupole couplings", "method": {"name": "r²SCAN", "program": "dft", "known_error": "In our tests on 74 crystals, 83 quadrupole couplings of various elements lay typically 10% from the measured ones, and within 25% four times in five, though small ones can be far off."}, "notes": ["The gradients are for atoms at rest. Vzz is the tensor's principal value of largest size. A coupling is the size of eQVzz/h, for the isotope's tabulated quadrupole moment Q (Stone, IAEA, INDC(NDS)-0833, 2021)."], "caution": "Some of these results are doubtful; see the notes after them.", "values": {"sites": {"La": {"Vzz_1e21_V_per_m2": 7.83, "asymmetry": 0.0, "isotope": "139La", "quadrupole_coupling_size_MHz": 39.0, "highest_NQR_line_MHz": 8.36}, "Ru": {"Vzz_1e21_V_per_m2": 3.1, "asymmetry": 0.0, "isotope": "101Ru", "quadrupole_coupling_size_MHz": 34.5, "highest_NQR_line_MHz": 10.4}, "Al": {"Vzz_1e21_V_per_m2": 1.39, "asymmetry": 0.98, "isotope": "27Al", "quadrupole_coupling_size_MHz": 4.94, "highest_NQR_line_MHz": 1.31}}}, "structure": {"cell": {"a": 5.618, "c": 13.73}, "sites": [["La", "6c", 0, 0, 0.3739], ["Ru", "3a", 0, 0, 0], ["Al", "9d", 0.5, 0, 0.5]], "relaxed_in": "r²SCAN", "starting_structure": "a calculated one from the Alexandria database"}, "ground_state": {"method": "r²SCAN", "program": "dft", "energy_above_hull_meV_per_atom": 71, "magnetic_order": "none"}, "notes_on_the_results": {"notes": ["By Löwdin's projections, Al's p orbital along the axis of Vzz holds 0.66 electrons, and the two across it 0.78 each on average. These counts move charge from anions to cations, so they compare only between sites with like neighbours, and to about 0.03 electron. In our tests an imbalance of under 0.2 electron followed the gradient poorly.", "At La and Ru, a coarser mesh of k-points may change the gradient by up to a quarter, or by 0.04 × 10²¹ V/m² where it is small.", "Where the asymmetry is near 1, Vzz's sign and axis say little.", "The remaining notes are on the crystal's structure and ground state.", "The crystal lies 71 meV per atom above another structure of this formula, one from Alexandria in space group P6_3/mmc."]}, "run_times": {"this_property": ["r²SCAN single point with electric field gradients (6 atoms, 15×15×15 k-mesh): 8 s on 16 vCPUs (Intel Xeon).", "r²SCAN single point with electric field gradients (6 atoms, 12×12×12 k-mesh): 17 s on 4 vCPUs (Intel Xeon).", "r²SCAN single point (6 atoms, 9×9×9 k-mesh): 10 s on 4 vCPUs (Intel Xeon).", "Together these used 3.9 vCPU-minutes."]}}